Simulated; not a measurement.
{"property": "hyperfine couplings of a paramagnetic defect, as ESR and ENDOR would see them", "host": "silicon", "formula": "Si", "defect": "an interstitial Y", "symbol": "Y_i", "charge": 0, "spin_S": "3/2", "method": "Every coupling is calculated by DFT, and not measured, in the plane-wave PAW program VASP 6.6.1 (a patched build), with the tensors as in Szász, Hornos, Marsman and Gali (Phys. Rev. B 88, 075202). Each is under its method's name: the screened hybrid HSE06; DD-PBE0, an unscreened hybrid with a share of 1/ε∞ = 0.089 of exact exchange (with ε∞ from HSE06 in our DFT code); the meta-GGA r²SCAN; or the GGA PBEsol. With less exact exchange a trapped carrier tends to spread further. The cell has 216 sites, on r²SCAN's lattice from our DFT code, with the Γ point alone, a cutoff of 400 eV and the PAW files Si_GW and Y_sv. The starting structure and the spin came from an earlier search over sites, shapes and spins, in r²SCAN and HSE06 in our DFT code. HSE06 relaxed it at that spin, aiming at forces under 0.05 eV/Å. Each method was then made self-consistent at that one structure and spin, from HSE06's orbitals. To show the one k-point's error, which is probably smaller in the hybrids, PBEsol was also run on a 2×2×2 Monkhorst–Pack mesh. It leaves out the frozen core's polarisation at Si and Y. No zero-field splitting is given, since this method can't give one for spins on heavier atoms or on separate anions. The calculation is scalar-relativistic, with no spin–orbit coupling, and so has no g shift and no orbital term. It has no vibrations either. Nuclear spins, moments and abundances are from EasySpin's table, after Stone (IAEA INDC(NDS)-0658 and 0650).", "lab_check": "Couplings of a host's own d metal, or of a guest like it, with spin in its d shell are hardly checked, and may be as poor as those of other transition metals. For transition-metal guests' own nuclei, the method missed its check against 28 measured couplings: HSE06's median error in a coupling's size was 39%, with 8 within 30%. DD-PBE0's was 39%, r²SCAN's 51% and PBEsol's 48%. Even the 16 d³ and d⁵ ions of V to Fe, which have little orbital moment, were all too small in size in HSE06, by 30 to 57%. The 5 d⁷ and d⁸ ions of Co, Ni and Cu, whose orbital term is left out, were all too large, by 15 to 216%. For nuclei other than transition-metal guests' own, the method passed its check against 73 measured couplings of 45 centres: HSE06's median error in a coupling's size was 7%, with 65 within 30%. DD-PBE0's was 7%, r²SCAN's 10% and PBEsol's 19%. HSE06's median error in 16 measured quadrupole couplings' sizes was 8%, and 58 of 71 centres had the point group of their source's model. Signs weren't checked, and many of the measured values were read from abstracts or from others' tables. Another 8 measured centres have no finished calculation.", "known_error": "In tests in HSE06 on a few centres, the largest coupling of the atom with the most spin changed by up to 7% in a cell twice as large (5 centres, in SiC, AlN, Si₃N₄ and HfO₂), by up to 3% with a higher cutoff and finer grids (9 centres), and by under 1% when relaxed further (10). In the first two of those tests, weaker couplings changed by up to 11% and 6%. All of those were at the Γ point. For five more centres in smaller cells of InGaZnO₄, In₂O₃ and ZnO, three of them at a mean-value point, the higher cutoff and finer grids changed none by over 4%. In narrower gaps the spin reaches further, and the errors are larger: for Se⁺ in Si, in PBEsol, 512 sites on a mesh changed the nearest Si's coupling by about 20%, and a weaker one by over a factor of two. Each PAW file was tested on a few small radicals or free ions, against all-electron X2C in PySCF in the same functional, with the coupling's operator by our own code. Each isotope below has VASP's error in a for the worst test with s-like spin, and for the worst with pure p or d spin, whose a comes from polarisation alone, where there was such a test. Those errors are percentages of the all-electron HSE06 value, and a positive one lies on the side away from zero. With p or d spin, much of r²SCAN's and PBEsol's difference from HSE06 in a is this error in the core's treatment, so b and the atoms' spins compare the functionals more fairly. The field gradients weren't tested in that way. Quadrupole couplings of B, Zn, Ga, Ge and In may be somewhat off. Searching 47 defects again, with three times the random moves, found a state that was over 0.1 eV lower at 5 of their 154 stable charges (3%), all in oxides.", "definitions": "Couplings are for H = S·A·I, with the state's whole spin S, and include the sign of the isotope's magnetic moment. The isotropic part a is the contact term. The axial part b is half of the dipolar principal value of largest size, so an axial tensor has a + 2b along its axis and a − b across it. At g = 2, 28.0 MHz splits a line by 1 mT. Vzz is the electric field gradient's principal value of largest size, and η is |Vxx − Vyy|/|Vzz|. In the methods other than HSE06, b and Vzz are from the principal values whose axes lie nearest to HSE06's. An atom's spin is the net spin, in electrons, of all the space that is nearer to it than to any other atom, so a vacancy's is shared among its neighbours. The parts by angular momentum are those within its PAW sphere, which misses much of a diffuse orbital and can take in some of a neighbour's. Places are in Å from the defect's middle. They and the axes are in the Cartesian frame of the primitive cell below. A small v is a vacancy.", "notes": ["Another state, with S = 1/2, was relaxed too, and in HSE06 lies 0.07 eV above this one, which is too close to tell which is the ground state.", "In HSE06 14% of the net spin lies on the half of the cell's atoms that are furthest from the defect and from its main spins, so its couplings probably depend on the cell's size.", "Spin lies in the d shell of Y. Except in high-spin d⁵ and octahedral d³, the missing orbital term can change its couplings by up to a factor of three, or even their sign."], "structure_in_HSE06": {"in_words": "One Y lies between the sites, with 10 Si at 2.56 to 2.84 Å.", "atoms_as_element_x_y_z_spin": ["Y 0.00 0.00 0.00 0.43", "Si 1.48 1.48 -1.48 0.06", "Si -1.48 -1.48 -1.49 0.06", "Si 1.49 -1.48 1.48 0.06", "Si -1.48 1.49 1.48 0.06", "Si 0.01 0.01 2.83 0.13", "Si -2.83 0.01 -0.01 0.13", "Si 0.01 -2.83 -0.01 0.13", "Si 2.84 0.00 0.00 0.13", "Si 0.00 0.00 -2.84 0.13", "Si 0.00 2.84 0.00 0.13"]}, "spin_on_all_atoms_by_element": {"HSE06": {"Si": 2.57, "Y": 0.43}, "DD-PBE0": {"Si": 2.62, "Y": 0.38}, "r²SCAN": {"Si": 2.6, "Y": 0.4}, "PBEsol": {"Si": 2.7, "Y": 0.3}, "PBEsol on the mesh": {"Si": 2.66, "Y": 0.34}}, "isotopes": {"⁸⁹Y": {"I": "1/2", "γ/2π_MHz/T": -2.095, "natural_abundance_percent": 100.0, "tests_on_radicals": {"with pure d spin": "none", "with s-like spin": {"all_electron_a_in_HSE06_MHz": -782, "VASP's_error_percent": {"HSE06": 3, "r²SCAN": 4, "PBEsol": 3}}, "VASP's_error_in_b_in_HSE06_percent": 8}}, "²⁹Si": {"I": "1/2", "γ/2π_MHz/T": -8.465, "natural_abundance_percent": 4.6832, "tests_on_radicals": {"with s-like spin": {"all_electron_a_in_HSE06_MHz": -416, "VASP's_error_percent": {"HSE06": 1, "r²SCAN": -5, "PBEsol": 2}}, "with pure p spin": {"all_electron_a_in_HSE06_MHz": -145, "VASP's_error_percent": {"HSE06": 3, "r²SCAN": -15, "PBEsol": 8}}, "VASP's_error_in_b_in_HSE06_percent": -1}}}, "about_the_shells": "No symmetry was imposed on the runs. The approximate point group has those of the crystal's operations that keep the nearby atoms within 0.07 Å (0.2 Å in a flexible network, if its bonds match), and the main spins and their couplings within 15%, in HSE06 or on a mesh if one was run. Spins and tensors are averaged over it, since the supercell and its k-point often have less symmetry than the defect. Where they split like nuclei by more than that, the group found is too low. A shell is the nuclei of one element that lie about as far from the defect's middle and whose principal values match within about 5% of the largest, by symmetry or by chance. Its values are their mean, and its place, neighbours and axis are those of one of them. Only the defect's own atoms, those with the most spin and the most strongly coupled are given, and none that lies nearly as close to the defect's image in the next cell. The values are for one frozen structure, whose spin can be gathered on fewer atoms than ESR finds. A real centre that hops or tunnels between like distortions shows their average, and one on another of the host's sites may differ.", "approximate_point_group": "Td", "shells": [{"nucleus": "⁸⁹Y", "count": 1, "role": "the defect's own and the one with the most spin in HSE06", "place_Å": "0.00 0.00 0.00", "neighbours": "10 Si at 2.56 to 2.84 Å", "spin_on_each_atom": {"HSE06": 0.434, "DD-PBE0": 0.383, "r²SCAN": 0.395, "PBEsol": 0.304, "PBEsol on the mesh": 0.343}, "spin_in_its_sphere_in_HSE06": {"s": 0.007, "p": 0.029, "d": 0.398, "f": 0.001}, "isotropic_a_MHz": {"HSE06": 0.62, "DD-PBE0": 0.06, "r²SCAN": -0.78, "PBEsol": 0.3, "PBEsol on the mesh": -1.04}, "axial_b_MHz": {"HSE06": 0.0, "DD-PBE0": 0.0, "r²SCAN": 0.0, "PBEsol": 0.0, "PBEsol on the mesh": 0.0}, "principal_values_in_HSE06_MHz": [0.62, 0.62, 0.62]}, {"nucleus": "²⁹Si", "count": 4, "place_Å": "-1.48 1.49 1.48", "from_the_nearest_atom_with_the_most_spin_Å": 2.57, "neighbours": "4 Si at 2.30 to 2.50 Å and 1 Y at 2.57 Å", "spin_on_each_atom": {"HSE06": 0.065, "DD-PBE0": 0.063, "r²SCAN": 0.058, "PBEsol": 0.06, "PBEsol on the mesh": 0.072}, "spin_in_its_sphere_in_HSE06": {"s": 0.008, "p": -0.004, "d": 0.011}, "isotropic_a_MHz": {"HSE06": -25.5, "DD-PBE0": -24.5, "r²SCAN": -21.8, "PBEsol": -24.0, "PBEsol on the mesh": -22.2}, "axial_b_MHz": {"HSE06": -1.14, "DD-PBE0": -0.83, "r²SCAN": -1.31, "PBEsol": -0.44, "PBEsol on the mesh": -0.45}, "principal_values_in_HSE06_MHz": [-27.8, -24.4, -24.4], "axis_of_b_in_HSE06": "0.58 -0.58 -0.58"}, {"nucleus": "²⁹Si", "count": 12, "place_Å": "1.39 1.39 4.11", "from_the_nearest_atom_with_the_most_spin_Å": 4.56, "neighbours": "4 Si at 2.33 to 2.35 Å", "spin_on_each_atom": {"HSE06": 0.018, "DD-PBE0": 0.018, "r²SCAN": 0.016, "PBEsol": 0.019, "PBEsol on the mesh": 0.019}, "spin_in_its_sphere_in_HSE06": {"s": 0.002, "p": -0.002, "d": 0.003}, "isotropic_a_MHz": {"HSE06": -7.8, "DD-PBE0": -8.2, "r²SCAN": -7.14, "PBEsol": -8.85, "PBEsol on the mesh": -6.97}, "axial_b_MHz": {"HSE06": 0.05, "DD-PBE0": 0.04, "r²SCAN": 0.1, "PBEsol": 0.05, "PBEsol on the mesh": 0.07}, "principal_values_in_HSE06_MHz": [-7.88, -7.83, -7.71]}, {"nucleus": "²⁹Si", "count": 4, "place_Å": "2.81 2.81 -2.81", "from_the_nearest_atom_with_the_most_spin_Å": 4.86, "neighbours": "4 Si at 2.30 to 2.35 Å", "spin_on_each_atom": {"HSE06": 0.013, "DD-PBE0": 0.014, "r²SCAN": 0.011, "PBEsol": 0.017, "PBEsol on the mesh": 0.018}, "spin_in_its_sphere_in_HSE06": {"s": 0.002, "p": -0.003, "d": 0.002}, "isotropic_a_MHz": {"HSE06": -6.41, "DD-PBE0": -6.34, "r²SCAN": -6.09, "PBEsol": -5.69, "PBEsol on the mesh": -5.27}, "axial_b_MHz": {"HSE06": 0.15, "DD-PBE0": 0.1, "r²SCAN": 0.15, "PBEsol": 0.03, "PBEsol on the mesh": 0.09}, "principal_values_in_HSE06_MHz": [-6.56, -6.56, -6.12], "axis_of_b_in_HSE06": "0.58 0.58 -0.58"}, {"nucleus": "²⁹Si", "count": 12, "place_Å": "-4.11 1.35 4.11", "from_the_nearest_atom_with_the_most_spin_Å": 5.97, "neighbours": "4 Si at 2.35 Å", "spin_on_each_atom": {"HSE06": 0.009, "DD-PBE0": 0.01, "r²SCAN": 0.01, "PBEsol": 0.011, "PBEsol on the mesh": 0.011}, "spin_in_its_sphere_in_HSE06": {"s": 0.002, "p": 0.001}, "isotropic_a_MHz": {"HSE06": -6.03, "DD-PBE0": -6.26, "r²SCAN": -6.11, "PBEsol": -6.84, "PBEsol on the mesh": -6.54}, "axial_b_MHz": {"HSE06": -0.19, "DD-PBE0": -0.2, "r²SCAN": -0.22, "PBEsol": -0.22, "PBEsol on the mesh": -0.11}, "principal_values_in_HSE06_MHz": [-6.41, -5.88, -5.81], "axis_of_b_in_HSE06": "0.70 0.08 -0.70"}, {"nucleus": "²⁹Si", "count": 6, "place_Å": "0.00 2.84 0.00", "from_the_nearest_atom_with_the_most_spin_Å": 2.84, "neighbours": "4 Si at 2.33 to 2.50 Å and 1 Y at 2.84 Å", "spin_on_each_atom": {"HSE06": 0.134, "DD-PBE0": 0.125, "r²SCAN": 0.133, "PBEsol": 0.11, "PBEsol on the mesh": 0.11}, "spin_in_its_sphere_in_HSE06": {"s": 0.001, "p": 0.029, "d": 0.004}, "isotropic_a_MHz": {"PBEsol": 0.21, "PBEsol on the mesh": -2.05}, "axial_b_MHz": {"HSE06": -2.72, "DD-PBE0": -2.55, "r²SCAN": -2.83, "PBEsol": -2.19, "PBEsol on the mesh": -2.07}, "principal_values_in_HSE06_MHz": [-5.06, 3.36, 2.85], "axis_of_b_in_HSE06": "0.71 0.00 -0.71"}, {"nucleus": "²⁹Si", "count": 24, "caution": "Some of these results are doubtful; see the notes after them.", "place_Å": "6.82 -1.36 -4.09", "from_the_nearest_atom_with_the_most_spin_Å": 8.07, "neighbours": "4 Si at 2.35 to 2.36 Å", "spin_on_each_atom": {"HSE06": 0.007, "DD-PBE0": 0.008, "r²SCAN": 0.008, "PBEsol": 0.008, "PBEsol on the mesh": 0.009}, "spin_in_its_sphere_in_HSE06": {"s": 0.001}, "isotropic_a_MHz": {"HSE06": -4.52, "DD-PBE0": -4.67, "r²SCAN": -4.57, "PBEsol": -5.05, "PBEsol on the mesh": -3.23}, "axial_b_MHz": {"HSE06": -0.08, "DD-PBE0": -0.07, "r²SCAN": -0.08, "PBEsol": -0.07, "PBEsol on the mesh": -0.08}, "principal_values_in_HSE06_MHz": [-4.67, -4.48, -4.41], "axis_of_b_in_HSE06": "-0.10 0.77 0.64", "notes_on_the_results": {"caution": ["Between the one k-point and the mesh, PBEsol differs by over a third in this shell's largest hyperfine coupling, so every method is rough there."]}}, {"nucleus": "²⁹Si", "count": 12, "place_Å": "1.36 6.81 -6.81", "from_the_nearest_atom_with_the_most_spin_Å": 9.73, "neighbours": "4 Si at 2.35 Å", "spin_on_each_atom": {"HSE06": 0.004, "DD-PBE0": 0.004, "r²SCAN": 0.004, "PBEsol": 0.005, "PBEsol on the mesh": 0.006}, "spin_in_its_sphere_in_HSE06": {"s": 0.001}, "isotropic_a_MHz": {"PBEsol": -4.17, "PBEsol on the mesh": -1.77}, "axial_b_MHz": {"HSE06": -0.05, "DD-PBE0": -0.05, "r²SCAN": -0.07, "PBEsol": -0.04, "PBEsol on the mesh": -0.04}, "principal_values_in_HSE06_MHz": [-3.91, -3.81, -3.7]}], "agreement_between_methods": {"about": "Each is against HSE06. The overlap is 1 − Σ|s − s′|/Σ(|s| + |s′|) over all atoms, and is 1 where their spins are the same. The counts and the mean are over the shells above that have a principal value of 5 MHz or more in HSE06, and the mean is of the changes' sizes, in the principal value whose axis lies nearest to that of HSE06's largest.", "DD-PBE0": {"overlap_of_the_atoms'_spins": 0.96, "shells_with_the_same_sign_of_a": "5 of 5", "same_strongest_shell": true, "mean_change_in_the_largest_principal_value_percent": 7}, "r²SCAN": {"overlap_of_the_atoms'_spins": 0.97, "shells_with_the_same_sign_of_a": "4 of 5", "same_strongest_shell": true, "mean_change_in_the_largest_principal_value_percent": 14}, "PBEsol": {"overlap_of_the_atoms'_spins": 0.9, "shells_with_the_same_sign_of_a": "5 of 5", "same_strongest_shell": true, "mean_change_in_the_largest_principal_value_percent": 14}}, "host_crystal": {"space_group": "Fd-3m", "primitive_cell_Å": ["0.0000 2.7221 -2.7221", "-2.7221 -2.7221 0.0000", "0.0000 2.7221 2.7221"], "supercell_matrix": [[-3, -6, -3], [-3, 0, 3], [-3, 0, -3]], "nearest_image_Å": 16.3}, "run_times": ["a rough start in PBEsol or PBEsol+U, an HSE06 relaxation, and the couplings in HSE06 and then in the three other methods, and in PBEsol on a mesh, in VASP (217 atoms): 7,124 s on 32 vCPUs (AMD EPYC).", "a rough start in PBEsol or PBEsol+U and an HSE06 relaxation of the other state, in VASP (217 atoms): 4,044 s on 32 vCPUs (Intel Xeon)."]}